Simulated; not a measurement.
{"series": "IrCl(CO)3* → Ir(CO)3* + Cl* on IrAl(110)", "what_changes": "the layer that covers the face", "about": "These values are gathered from the members' own records, and the series may have further members that aren't given here. A pair of members is compared in the methods that have both. The methods disagree on it if two put it in opposite orders, each by more than any stated margin, and it's otherwise too close to tell if one is within that margin. Signs are counted likewise. A percentage is null where the mean size is within the margin. Agreement between methods doesn't show that they're right.", "quantities": [{"quantity": "the top above the free molecule, in eV", "methods_and_checks": ["Plane-wave PAW DFT. rev-vdW-DF2 made the structures and vibrations, from starts that learned potentials proposed, and r²SCAN+rVV10, optB88-vdW and RPBE are single points on those structures. optB88-vdW is close kin to rev-vdW-DF2, so their agreement shows little. RPBE has no dispersion, so it binds large fragments too weakly, to the slab and to each other. A star marks what is adsorbed. Energies are electronic, with no zero-point energy unless they say so. PET-MAD ran with D3 dispersion. A covered cell keeps its whole layer, and no barrier to getting through that is counted. Against 15 barriers of small molecules on Ru, Rh, Ir and NiAl, derived from measurements (three are those of functionals that match molecular beams, one of them RPBE), the mean absolute error was 0.41 eV (46% of the mean size) in rev-vdW-DF2, 0.50 (55%) in r²SCAN+rVV10, 0.35 (39%) in optB88-vdW and 0.16 (18%) in RPBE. On average rev-vdW-DF2 put the 7 from the gas 0.56 eV (77%) too low, the 5 splittings on the surface 0.29 eV (31%) too low and the 3 recombinations 0.28 eV (22%) too high. In rev-vdW-DF2, 29 differences between them of over 0.2 eV (0.87 on average) were 58% off, and 86% had the right sign. So rev-vdW-DF2 missed our pass mark (0.2 eV and 25%, with differences under 50% off and 85% right in sign). RPBE met it. Trends between faces are barely tested. No measured case had a halogen, a precursor or a large ligand, or was on Mo or a silicide. That check is of clean faces. Among spectators only two values were checked, water's binding among O on Ru and CO's barrier to burning among O on Rh (with 0.44 of a layer, against the measured 0.5), and the mean absolute error was 0.18 eV (20% of the mean size) in rev-vdW-DF2, 0.33 (37%) in r²SCAN+rVV10, 0.18 (21%) in optB88-vdW and 0.27 (30%) in RPBE. These are too few for a pass."], "members": [{"member": "CH3CH(CH2)CH3*, 2 in the cell, or 2.0 a nm² (CH3CH(CH2)CH3 is isobutyl, C4H9)", "note": "On the lowest proposed path DFT found no saddle, and its start relaxed straight to the products. Its own record lists doubts.", "rev-vdW-DF2": -3.66, "r²SCAN+rVV10": -4.19, "optB88-vdW": -3.58, "RPBE": -1.5}, {"member": "Al*, 4 in the cell, or 3.9 a nm²", "note": "On the lowest proposed path DFT couldn't converge this step's saddle, so the barrier is only an estimate, which may be too high or too low. Its own record lists doubts.", "rev-vdW-DF2": -3.55, "r²SCAN+rVV10": -4.04, "optB88-vdW": -3.5, "RPBE": -1.8}, {"member": "C2H5*, 4 in the cell, or 3.9 a nm²", "note": "Its own record lists doubts.", "rev-vdW-DF2": -2.58, "r²SCAN+rVV10": -3.13, "optB88-vdW": -2.45, "RPBE": -0.02}, {"member": "CH3*, 6 in the cell, or 5.9 a nm²", "note": "Its own record lists doubts.", "rev-vdW-DF2": -2.27, "r²SCAN+rVV10": -2.7, "optB88-vdW": -2.17, "RPBE": 0.21}, {"member": "Cl*, 6 in the cell, or 5.9 a nm²", "note": "On the lowest proposed path DFT found no saddle, and its start relaxed straight to the products. Its own record lists doubts. ", "r²SCAN+rVV10": -1.83, "optB88-vdW": -1.55, "RPBE": 0.59}, {"member": "H*, 8 in the cell, or 7.8 a nm²", "note": "The Ir–Cl distance is already 2.91 Å in the minimum before this saddle, as such a bond is stretched in the reactant too. Its own record lists doubts.", "rev-vdW-DF2": -2.82, "r²SCAN+rVV10": -3.41, "optB88-vdW": -2.64, "RPBE": -1.26}, {"member": "Ir*, 16 in the cell, or 15.6 a nm²", "note": "Its own record lists doubts.", "rev-vdW-DF2": -3.95, "r²SCAN+rVV10": -4.49, "optB88-vdW": -3.86, "RPBE": -2.24}]}]}